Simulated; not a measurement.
{"formula": "CaYCuTe2Se", "space_group": "Cmcm", "property": "Seebeck coefficient against doping and temperature", "of": {"carriers": "electrons"}, "method": {"name": "Boltzmann equation at a constant relaxation time, on r²SCAN's bands with spin–orbit coupling and without rVV10", "program": "The DFT code and BoltzTraP2 26.3.1", "known_error": "In our tests on 18 doped crystals with gaps under 1 eV in r²SCAN, it missed 76 measured coefficients by 24 μV/K in the median, and nine in ten by under 100. Our checks add no k-points between the lines that a note describes, so a value can occasionally be off by several times what they show, above all where many bands cross near an edge, as in a supercell."}, "notes": ["Each mass is that of one parabolic band with as many electrons and the same conductivity or Seebeck coefficient. Those are of the electrons alone, and count the undoped crystal's own among them.", "The values without an axis are for grains of all orientations side by side.", "While one sign of carrier conducts, the coefficient depends on how the relaxation time changes with energy, and not on its length. The second set of values has scattering in proportion to the density of states, which in doped crystals missed measurements by more, nearly always falling short, and sometimes had the wrong sign.", "The highest power factor is sought among the dopings of 10¹⁷ to 10²¹ per cm³ that give the coefficient the carriers' own sign, and leave the Fermi level within 0.5 eV of the gap.", "Doping only moves the Fermi level in the static crystal's bands, which is crude at 10²¹ per cm³. Phonon drag and polarons are left out, and whether the crystal can be so doped or so heated isn't calculated.", "The remaining notes are on the crystal's structure and ground state.", "r²SCAN+rVV10 puts Cu's and Ag's filled d levels too high, so such a compound's gap is typically 0.6 to 1.1 eV too narrow, and can close.", "With spin–orbit coupling a gap in r²SCAN+rVV10 is usually too narrow, so it needn't be nearer the real one than the gap without."], "caution": "Some of these results are doubtful; see the notes after them.", "values": {"net_doping_per_cm3": [1e+18, 1e+19, 1e+20, 1e+21], "seebeck_coefficient_microvolt_per_K": {"300 K": [-441, -247, -86, -25], "600 K": [-526, -333, -151, -48], "900 K": [-281, -379, -199, -68]}, "seebeck_coefficient_with_scattering_by_density_of_states_microvolt_per_K": {"300 K": [-400, -209, -58, -12], "600 K": [-478, -286, -107, -19], "900 K": [-246, -325, -144, -30]}, "seebeck_coefficient_by_axis_microvolt_per_K": {"a": {"300 K": [-440, -246, -87, -30], "600 K": [-529, -335, -155, -57], "900 K": [-350, -388, -208, -79]}, "b": {"300 K": [-450, -255, -89, -8], "600 K": [-528, -334, -147, -19], "900 K": [-190, -367, -185, -33]}, "c": {"300 K": [-436, -242, -82, -23], "600 K": [-517, -325, -143, -41], "900 K": [-203, -366, -189, -55]}}, "conductivity_over_relaxation_time_1e18_per_ohm_m_s": {"300 K": [0.048, 0.48, 4.7, 37], "600 K": [0.047, 0.47, 4.6, 36], "900 K": [0.087, 0.46, 4.4, 35]}, "conductivity_over_relaxation_time_by_axis_1e18_per_ohm_m_s": {"a": {"300 K": [0.083, 0.83, 8.1, 75], "600 K": [0.082, 0.81, 8.0, 74], "900 K": [0.14, 0.81, 7.9, 73]}, "b": {"300 K": [0.032, 0.32, 3.4, 17], "600 K": [0.033, 0.33, 3.3, 17], "900 K": [0.065, 0.31, 3.0, 16]}, "c": {"300 K": [0.029, 0.29, 2.7, 18], "600 K": [0.027, 0.27, 2.6, 17], "900 K": [0.053, 0.25, 2.4, 16]}}, "undoped_seebeck_coefficient_microvolt_per_K": {"300 K": 108, "600 K": -11, "900 K": -35}, "undoped_seebeck_coefficient_with_scattering_by_density_of_states_microvolt_per_K": {"300 K": 468, "600 K": 83, "900 K": -34}, "undoped_seebeck_coefficient_by_axis_microvolt_per_K": {"a": {"300 K": -198, "600 K": -166, "900 K": -137}, "b": {"300 K": 168, "600 K": 89, "900 K": 84}, "c": {"300 K": 519, "600 K": 176, "900 K": 53}}, "undoped_conductivity_over_relaxation_time_1e18_per_ohm_m_s": {"300 K": 2e-06, "600 K": 0.0042, "900 K": 0.073}, "undoped_conductivity_over_relaxation_time_by_axis_1e18_per_ohm_m_s": {"a": {"300 K": 2.8e-06, "600 K": 0.0061, "900 K": 0.11}, "b": {"300 K": 1.4e-06, "600 K": 0.0033, "900 K": 0.059}, "c": {"300 K": 1.9e-06, "600 K": 0.0033, "900 K": 0.049}}, "undoped_carriers_of_each_sign_per_cm3": {"300 K": 19000000000000.0, "600 K": 4.5e+16, "900 K": 8.6e+17}, "fermi_level_above_the_conduction_band_bottom_eV": {"300 K": [-0.07, 0.0, 0.11, 0.46], "600 K": [-0.19, -0.07, 0.09, 0.45], "900 K": [-0.3, -0.15, 0.06, 0.44]}, "conductivity_mass_in_electron_masses": {"300 K": [0.59, 0.59, 0.59, 0.77], "600 K": [0.6, 0.6, 0.61, 0.78], "900 K": [0.62, 0.62, 0.64, 0.8]}, "seebeck_mass_in_electron_masses": {"300 K": [0.67, 0.66, 0.65, 0.84], "600 K": [0.66, 0.66, 0.66, 0.81], "900 K": [0.68, 0.68, 0.69, 0.78]}, "highest_power_factor_over_relaxation_time_1e10_W_per_m_K2_s": {"300 K": 3.9, "600 K": 11, "900 K": 20}, "doping_at_that_power_factor_per_cm3": {"300 K": 5e+19, "600 K": 1e+20, "900 K": 3e+20}, "seebeck_coefficient_at_that_power_factor_microvolt_per_K": {"300 K": -132, "600 K": -131, "900 K": -125}, "gap_of_these_bands_eV": 0.68}, "structure": {"cell": {"a": 4.175, "b": 13.958, "c": 10.667}, "sites": [["Ca", "4c", 0, 0.2668, 0.25], ["Y", "4a", 0, 0, 0], ["Cu", "4c", 0, 0.5219, 0.25], ["Te", "8f", 0, 0.3513, 0.5694], ["Se", "4c", 0, 0.9219, 0.25]], "relaxed_in": "r²SCAN+rVV10", "starting_structure": "a calculated one from the Open Quantum Materials Database"}, "ground_state": {"method": "r²SCAN+rVV10", "program": "dft", "energy_above_hull_meV_per_atom": 36, "magnetic_order": "none"}, "notes_on_the_results": {"notes": ["The undoped crystal's own electrons and holes change the coefficient by 10 μV/K or more up to 10¹⁸ per cm³ at 900 K, and the second set's often at heavier doping and lower temperature too. Those values hang on the gap, and on giving electrons and holes the same relaxation time. r²SCAN usually makes a gap too narrow. HSE06 gives these bands a gap of 1.01 eV.", "The bands have a gap of 0.68 eV, against a gap of 0.81 eV without spin–orbit coupling.", "Within 0.3 eV of their bottom, the conduction bands have minima at the zone-boundary point k = (0, 1, 0) (one valley). Here k is in the reciprocal axes of the conventional cell. Valleys with a barrier of under 15 meV between them count as one. Where two bands cross, the interpolation can make the crossing look like a valley.", "The sums count the calculated bands' states within 1.2 eV of the band edges, with BoltzTraP2's limit on the Fermi function's argument (fd._FD_XMAX) set to 60. For the second set, our script finds the mean squared velocity at each energy in bins of 0.005 meV, on up to eight randomly shifted k-meshes.", "BoltzTraP2 interpolated the bands from 368 k-points that symmetry leaves distinct, and misses further points near the edges by about 1 meV. The crystal's lattice planes lie up to 10.7 Å apart, so each k-point near a band edge was put on a line of 12 across the zone, at right angles to those planes. As a check, the sums were repeated with lines of half as many, and with a Fourier series that is smoother from one line to the next, each time with other random shifts. That changes the given tables of Seebeck coefficients and conductivities by 5% or less, with a coefficient's size taken as at least 86 μV/K and at most 500.", "The undoped values hang on the gap, and the coefficient above all on the assumption that electrons and holes have the same relaxation time. At 600 K the two sets disagree even in its sign, so the bands alone don't settle it. At 300 and 600 K they hold only for a perfect crystal, since a real one's defects can outnumber so few carriers."]}, "run_times": {"this_property": ["r²SCAN single point, 2 runs (12 atoms): 14 s (48 k-points) and 23 s (144 k-points) on 4 vCPUs (AMD EPYC).", "r²SCAN single point with band energies (12 atoms, 96 k-points, bands at 99 k-points): 18 s on 16 vCPUs (AMD EPYC).", "r²SCAN single point with band energies (12 atoms, 96 k-points, bands at 8 k-points): 20 s on 4 vCPUs (AMD EPYC).", "r²SCAN+SOC single point with band energies, 3 runs (12 atoms, 81 k-points): from 30 s (bands at 34 k-points) to 1.8 min (bands at 97 k-points) on 16 vCPUs (Intel Xeon), summing to 3.4 min.", "r²SCAN+SOC single point with band energies (12 atoms, 81 k-points, bands at 196 k-points): 4.7 min on 16 vCPUs (Intel Xeon).", "BoltzTraP2, band interpolation and Boltzmann transport, 3 runs (12 atoms, 8 bands): from 9 s (270 irreducible k-points) to 15 s (368 irreducible k-points) on 4 vCPUs (AMD EPYC), summing to 34 s.", "BoltzTraP2, band interpolation and search for valleys (12 atoms, 8 bands, 178 irreducible k-points): 2 s on 4 vCPUs (AMD EPYC).", "Together these used 2.4 vCPU-hours."]}}